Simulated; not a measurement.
{"formula": "Au3Ga2", "space_group": "Pnma", "property": "Bader charges", "method": {"name": "r²SCAN, with Bader's analysis of the density", "program": "our DFT code", "known_error": "In our tests on over 100 crystals, our DFT code's and VASP's mean charges of an element differed by 0.01 e in the median, and by about 0.3 e at most, in perchlorates, where our DFT code's match a calculation with all the electrons."}, "notes": ["Sites are numbered by element in the order of the structure's list, and are given only where an element's atoms differ by 0.05 e or more.", "A Bader charge is not an oxidation state: in a salt it's usually smaller, and in an alloy it also counts how the atoms share the space.", "Our own script averages the atoms' charges, and gives any maximum of the density on a bond between two like atoms of a non-metal or metalloid to those atoms.", "Electrons between the atoms, as in an electride, count as an atom's unless the density has a maximum there.", "The values leave out spin–orbit coupling."], "values": {"mean_charges_e": {"Au": -0.48, "Ga": 0.72}, "charges_of_unlike_sites_e": {"Au1": -0.38, "Au2": -0.63, "Au3": -0.43}, "mean_basin_volumes_Å3": {"Au": 21.1, "Ga": 13.4}}, "structure": {"cell": {"a": 12.16, "b": 3.686, "c": 8.049}, "sites": [["Au", "4c", 0.0194, 0.25, 0.1246], ["Au", "4c", 0.1571, 0.25, 0.4413], ["Au", "4c", 0.1697, 0.25, 0.8194], ["Ga", "4c", 0.236, 0.25, 0.129], ["Ga", "4c", 0.4875, 0.25, 0.8536]], "relaxed_in": "r²SCAN", "starting_structure": "a calculated one from the Alexandria database"}, "ground_state": {"method": "r²SCAN", "program": "our DFT code", "energy_above_hull_meV_per_atom": 0, "magnetic_order": "none"}, "run_times": {"this_property": ["Our DFT code, r²SCAN single point with Bader charges (20 atoms, 240 k-points): 30 s on 16 vCPUs (AMD EPYC)."]}}